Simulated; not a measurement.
{"formula": "C20H40CoN4O12", "space_group": "P-1", "property": "effective masses", "method": {"name": "r²SCAN+rVV10 without spin–orbit coupling or phonons, as the bare bands' conductivity masses, averaged over each edge's carriers at 300 K", "program": "The DFT code and BoltzTraP2 26.3.1"}, "notes": ["A carrier's mass is the harmonic mean over directions.", "The distance to the next band is the least at one k-point, among the states within 0.1 eV of the edge.", "A density-of-states mass is that of one band with both spins which would hold as many carriers.", "The moments are held in their order, which a real crystal may have lost at 300 K. Another order, even of nearly the same energy, can halve or double a heavy mass.", "Values are capped at 50 mₑ. A heavier mass is only rough, and the interpolation's noise can make it far too light.", "Coordinates of k are in the reciprocal axes of the conventional cell.", "The remaining notes are on the crystal's structure and ground state.", "Without a U, the gap in r²SCAN+rVV10 of a compound with moments on an open d shell can be several times too narrow.", "r²SCAN+rVV10 can choose the wrong magnetic order, or give one to a crystal that really has none."], "caution": "Some of these results are doubtful; see the notes after them.", "structure": {"cell": {"a": 8.148, "b": 8.767, "c": 11.291, "alpha": 79.7, "beta": 70.79, "gamma": 60.61}, "sites": [["N", "2i", 0.1562, 0.4006, 0.6378], ["N", "2i", 0.3995, 0.497, 0.8457], ["H", "2i", -0.0492, 0.6478, 0.5949], ["H", "2i", 0.0652, 0.497, 0.8178], ["H", "2i", 0.108, 0.5365, 0.2209], ["H", "2i", 0.1012, 0.2802, 0.8138], ["H", "2i", 0.1596, 0.5382, 0.4672], ["H", "2i", 0.1797, 0.6331, 0.5848], ["H", "2i", 0.2373, 0.9537, 0.6105], ["H", "2i", 0.3747, 0.2725, 0.928], ["H", "2i", 0.2801, 0.0304, 0.0131], ["H", "2i", 0.3165, 0.4312, 0.0345], ["H", "2i", 0.3337, 0.9558, 0.3795], ["H", "2i", 0.2832, 0.75, 0.7811], ["H", "2i", 0.37, 0.9419, 0.8773], ["H", "2i", 0.3177, 0.1361, 0.6501], ["H", "2i", 0.3162, 0.6324, 0.2718], ["H", "2i", 0.3384, 0.149, 0.2189], ["H", "2i", 0.5651, 0.297, 0.9524], ["H", "2i", 0.4044, 0.2039, 0.3139], ["H", "2i", 0.4852, 0.4534, 0.3429], ["H", "2i", 0.4957, 0.656, 0.311], ["Co", "1a", 0, 0, 0], ["C", "2i", 0.0552, -0.0006, 0.3691], ["C", "2i", 0.0482, 0.4098, 0.7698], ["C", "2i", 0.1113, 0.0014, 0.2288], ["C", "2i", 0.1327, 0.9759, 0.5621], ["C", "2i", 0.1092, 0.5642, 0.5668], ["C", "2i", 0.1874, 0.9755, 0.4323], ["C", "2i", 0.2768, 0.6662, 0.8653], ["C", "2i", 0.2958, 0.2487, 0.5841], ["C", "2i", 0.4141, 0.3667, 0.9466], ["C", "2i", 0.4677, 0.5641, 0.2772], ["O", "2i", -0.0152, 1.0347, 0.8193], ["O", "2i", 0.1627, 0.7282, 0.969], ["O", "2i", 0.2523, 0.0298, 0.9342], ["O", "2i", 0.2484, 0.0385, 0.1683], ["O", "2i", 0.3937, 0.2319, 0.4727], ["O", "2i", 0.417, 0.2023, 0.2253]], "relaxed_in": "r²SCAN+rVV10", "starting_structure": "a measured one from the Crystallography Open Database"}, "values": {"electron_mass_mₑ": 17, "electron_masses_by_direction_mₑ": {"at 2° from c": 6.8, "at 17° from [1−10]": "over 50", "at 21° from [110]": "over 50"}, "electron_density_of_states_mass_mₑ": 8.3, "effective_density_of_conduction_states_at_300_K_per_cm3": 6e+20, "conduction_bottom_at": "zone-boundary point k = (0, 0.5, 0.5)", "distance_to_the_next_conduction_band_of_its_spin_eV": 0.0, "distance_to_the_conduction_bottom_of_the_other_spin_eV": 0.06, "hole_mass_mₑ": 39, "hole_masses_by_direction_mₑ": {"along c": 16, "at 17° from the normal to the ac plane": "over 50", "at 24° from [110]": "over 50"}, "hole_density_of_states_mass_mₑ": 8.8, "effective_density_of_valence_states_at_300_K_per_cm3": 6.5e+20, "valence_top_at": "zone-boundary point k = (0.5, 0, 0)", "distance_to_the_next_valence_band_of_its_spin_eV": 0.06, "distance_to_the_valence_top_of_the_other_spin_eV": 0.67}, "ground_state": {"method": "r²SCAN+rVV10", "program": "dft", "energy_above_hull_meV_per_atom": 126, "magnetic_order": "ferromagnetic", "kind_of_order_is_decided_in_this_method": false}, "notes_on_the_results": {"notes": ["Electrons, whose edge lies at the zone-boundary point k = (0, 0.5, 0.5): 6.78 mₑ at 2° from c, 56 at 17° from [1−10] and 150 at 21° from [110], with a harmonic mean of 17.4. Their density-of-states mass, that of one band with both spins which would hold as many carriers as all their valleys do, is 8.32 mₑ. At the edge's own wavevector, the next band of its spin lies 0.14 eV higher. Among the states within 0.1 eV of the edge, that vertical distance falls to zero. The other spin's edge lies about 0.06 eV higher.", "Holes, whose edge lies at the zone-boundary point k = (0.5, 0, 0): 15.5 mₑ along c, 96 at 17° from the normal to the ac plane and 510 at 24° from [110], with a harmonic mean of 38.9. Their density-of-states mass, that of one band with both spins which would hold as many carriers as all their valleys do, is 8.76 mₑ. At the edge's own wavevector, the next band of its spin lies 0.11 eV lower. Among the states within 0.1 eV of the edge, that vertical distance falls to about 0.06 eV. The other spin's edge lies about 0.67 eV lower.", "HSE06 puts the conduction bottom at zone-boundary point k = (0, 0.5, 0), so the electrons' masses may differ from these.", "The gap of these bands, 1.80 eV, is well under HSE06's, 3.67, but HSE06 can overstate the gaps of such compounds, so either may be the nearer.", "The remaining notes are on the crystal's structure and ground state.", "The crystal's relaxation moved far from the starting structure.", "Its volume ends 11% smaller than in the measured structure from which it began. The calculation leaves out thermal and zero-point expansion.", "The magnetic order is undecided, since the lowest states are too close to rank with confidence. The spins lie 8.1 Å or more apart and hardly couple, so they would be paramagnetic at all but the lowest temperatures."], "on_the_method": {"known_error": "We have no test on magnets or on bands as narrow as its electrons' and holes', whose masses depend strongly on the functional, and whose real carriers often hop as small polarons."}}, "run_times": {"this_property": ["r²SCAN+rVV10 single point with band energies, 6 runs (77 atoms, 80 k-points, spin-polarised): from 85 s (bands at 1 k-point) to 3.9 min (bands at 320 k-points) on 16 vCPUs (AMD EPYC), summing to 16 min.", "BoltzTraP2, band interpolation and Boltzmann transport (77 atoms, 5 bands, 234 irreducible k-points): 3 s on 4 vCPUs (AMD EPYC).", "Together these used 4.3 vCPU-hours."]}}